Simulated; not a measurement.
{"formula": "Mn3Ge5", "space_group": "P-4n2", "property": "orbital make-up of the electronic states", "method": {"name": "r²SCAN, with Löwdin's projections of the states", "program": "our DFT code", "known_error": "In our tests on 61 crystals, our DFT code and VASP agreed within 0.05 eV on a centre and 1 point on a share nine times in ten, but another choice of orbitals often changes a share by 10 to 60% of itself, and typically moves a centre by 0.1 eV, or by 0.3 for an early metal's d and 0.7 for a metal's p."}, "notes": ["Our DFT code projects the states on free atoms' orbitals, made orthogonal by Löwdin's method, and our own script averages over energy, so counts and shares are approximate.", "A shell's centre is the mean energy of the middle 80% of its filled states, over all its element's atoms, and its marks are the means around their 10% and 90% points. Its count includes its share of the bonds, so a formally empty shell has one too.", "Energies are from the Fermi level, and states are counted down to −12 eV, or −17 for Ge 4s and Ge 4p. A shell may have gaps between its marks, so its centre is a mean and needn't be a level. Weight in a distant band can pull a mark far out, and the centre too.", "Densities of states are of both spins, and are converged to about 5%, except beside narrow peaks and in dips. Those at the Fermi level are averaged over about 0.1 eV, so beside a steep edge they take in its tail.", "The rest of the states lies in shells that aren't named, such as most elements' outer s, or in no orbital, as between the atoms. Most metals' empty p shells aren't projected on, so their neighbours' counts and shares take in part of that weight.", "The remaining notes are on the crystal's structure and ground state.", "r²SCAN can give a metal moments that are too large, or that the real one lacks, and can choose the wrong order."], "structure": {"cell": {"a": 5.827, "c": 14.184}, "sites": [["Mn", "2a", 0, 0, 0], ["Mn", "2c", 0, 0.5, 0.25], ["Mn", "4e", 0, 0, 0.3316], ["Mn", "4h", 0, 0.5, 0.5858], ["Ge", "4f", 0.3252, 0.1748, 0.25], ["Ge", "8i", 0.1625, 0.2683, 0.4503], ["Ge", "8i", 0.163, 0.8028, 0.1499]], "relaxed_in": "r²SCAN", "starting_structure": "a calculated one from the Materials Project"}, "values": {"filled_shells": {"Mn 3d": {"electrons_per_atom": 5.9, "centre_eV": -2.41, "lower_mark_eV": -4.5, "upper_mark_eV": -0.6}, "Ge 4s": {"electrons_per_atom": 1.5, "centre_eV": -8.53, "lower_mark_eV": -11.7, "upper_mark_eV": -3.2}, "Ge 4p": {"electrons_per_atom": 2.8, "centre_eV": -3.85, "lower_mark_eV": -9.2, "upper_mark_eV": -1.0}}, "states_at_the_fermi_level_per_eV_per_atom": 0.56, "mean_states_per_eV_per_atom_in_ranges_from_the_fermi_level": {"−1.5 to 0 eV": 0.59, "−0.3 to 0 eV": 0.56, "0 to 0.3 eV": 0.38, "0 to 1.5 eV": 0.43}, "shares_at_the_fermi_level_percent": {"Mn 3d": 66, "Ge 4p": 26, "Ge 4s": 3, "the rest": 5}, "states_at_the_fermi_level_per_eV_per_atom_of_its_element": {"Mn 3d": 0.99, "Ge 4s": 0.029, "Ge 4p": 0.23}}, "ground_state": {"method": "r²SCAN", "program": "our DFT code", "energy_above_hull_meV_per_atom": 151, "magnetic_order": "ferrimagnetic"}, "notes_on_the_results": {"notes": ["Within 1.5 eV of the Fermi level the density of states, per eV and atom and averaged over about 0.1 eV, is highest (0.74) at the lower end of that range. Within 1.5 eV of the Fermi level it is lowest (0.078) at +0.40 eV."]}, "run_times": {"this_property": ["Our DFT code, r²SCAN single point with density of states (32 atoms, 108 k-points, 605-point k-mesh for the density of states, spin-polarised): 7.7 min on 16 vCPUs (AMD EPYC)."]}}